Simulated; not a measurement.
{"formula": "LaPdIn2", "space_group": "Cmcm", "property": "core-level binding energy in X-ray photoemission", "of": {"line": "Pd 3d5/2"}, "method": {"name": "HSE06 without the valence electrons' spin–orbit coupling, with a core electron lifted to the Fermi level on one atom in a supercell of 48 atoms, and the valence electrons relaxed (ΔSCF)", "program": "dft", "known_error": "In our tests without moments, this calculation in HSE06 put 15 measured lines of elements past Ti too low by 0.4 to 2.8 eV, so only differences between one element's crystals should be set against measurements."}, "notes": ["The energies are the calculation's own, with no measured line to set their scale. In the supercell, the DFT code's search for a lower state of the electrons was off. Satellites, vibrations and surfaces are left out."], "caution": "The crystal's structure or ground state is in some doubt; see the notes after the results.", "structure": {"cell": {"a": 4.679, "b": 10.833, "c": 7.528}, "sites": [["La", "4c", 0, 0.0755, 0.25], ["Pd", "4c", 0, 0.7941, 0.25], ["In", "8f", 0, 0.3596, 0.0512]], "relaxed_in": "r²SCAN", "starting_structure": "a measured one from the Crystallography Open Database"}, "values": {"binding_energy_from_the_fermi_level_eV": 334.24, "counted_from": "the Fermi level"}, "ground_state": {"method": "r²SCAN", "program": "dft", "energy_above_hull_meV_per_atom": 4, "magnetic_order": "none"}, "notes_on_the_results": {"notes": ["The same calculation in plain r²SCAN gives 336.60 eV. Part of that difference is the core's own, and alike in all of the element's crystals.", "The remaining notes are on the crystal's structure and ground state.", "Learned potentials relaxed some other structures of this formula and put them higher, and DFT didn't calculate them, so one may still be lower."]}, "run_times": {"this_property": ["HSE06 single point (8 atoms, 162 k-points): 23 s on 16 vCPUs (AMD EPYC).", "HSE06 ΔSCF core-level binding energy from a ground state and a spin-polarised core-hole run (48 atoms, 3×3×3 k-mesh): 2.3 h on 32 vCPUs (Intel Xeon).", "r²SCAN single point (8 atoms, 162 k-points): 21 s on 4 vCPUs (Intel Xeon).", "r²SCAN ΔSCF core-level binding energy from a ground state and a spin-polarised core-hole run (48 atoms, 3×3×3 k-mesh): 3.5 min on 16 vCPUs (AMD EPYC).", "Together these used 74 vCPU-hours."]}}